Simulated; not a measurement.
{"formula": "ZrGeO4", "space_group": "I4_1/a", "property": "the elastic constants, and the bulk, shear and Young's moduli", "method": {"name": "small strains, starting from the crystal as relaxed in optB88-vdW", "program": "VASP 6.6.1", "run_in": "optB88-vdW", "as_run": ["VASP strained the relaxed crystal, in optB88-vdW."], "in_general": "The cell is strained slightly along each independent direction, its atoms are relaxed, and the elastic constants are read from the stresses, in the ground state's own method and magnetic order. The moduli are Hill's means for a dense polycrystal at 0 K. They say how a perfect crystal gives at first, and nothing of when it yields or breaks. Our DFT code, VASP or ABINIT gives the forces and stresses, and our own scripts fit the constants to them. Outside our DFT code they also relax the atoms, and they correct VASP's stress for its cutoff."}, "notes": ["VASP strained the relaxed crystal, in optB88-vdW."], "structure": {"origin_choice": 2, "cell": {"a": 4.904, "c": 10.653}, "sites": [["Zr", "4a", 0, 0.25, 0.125], ["Ge", "4b", 0, 0.25, 0.625], ["O", "16f", 0.1736, 0.0178, 0.293]], "relaxed_in": "optB88-vdW", "starting_structure": "a measured one from the Crystallography Open Database"}, "values": {"bulk_modulus_in_GPa": 212, "shear_modulus_in_GPa": 90, "Young's_modulus_in_GPa": 236}, "notes_on_the_results": {"notes": ["Elastic constants in GPa (atoms relaxed under strains of about 1%, x along a and y in the plane of a and b): C₁₁ = 390, C₁₂ = 167, C₁₃ = 130, C₃₃ = 301, C₄₄ = 73.0, C₆₆ = 97.0, C₁₆ = 22.8.", "A polycrystal, by Hill's mean: bulk modulus 212 GPa, shear modulus 89.7 GPa, Young's modulus 236 GPa, Poisson's ratio 0.31."]}, "run_times": {"this_calculation": ["The learned potential PET-OMat, finite-difference Hessian to precondition DFT's relaxation, 5 runs (12 atoms): 10 to 16 s each on 4 vCPUs (AMD EPYC), summing to 58 s.", "VASP, optB88-vdW relaxation in a fixed cell for the elastic constants, 5 runs (12 atoms, 144 k-points): from 68 s (2 steps) to 7.1 min (3 steps) on 16 vCPUs (AMD EPYC), summing to 25 min.", "Together these used 6.7 vCPU-hours."]}}